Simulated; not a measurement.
{"property": "XPS core-level shifts at a defect", "host": "SiGe, ordered as zinc blende (the real alloy is random)", "formula": "SiGe", "space_group": "F-43m", "defect": "C on a site of Si", "symbol": "C_Si(0)", "charge": 0, "series": ["Core-level shifts of C in SiGe, ordered as zinc blende (the real alloy is random)", "Core-level shifts of the host's atoms around a guest on a site of Si in SiGe, ordered as zinc blende (the real alloy is random)"], "method": "Every value is calculated by DFT, and not measured, in the plane-wave PAW program VASP 6.6.1. The cell has 216 sites, on a lattice from r²SCAN in our DFT code, with one mean-value k-point, a cutoff of 410 eV, a finer grid for the density than usual and the PAW files C, Ge_GW and Si_GW. The Ge that gets a hole has Ge_d_GW instead, whose d shell is in the valence, both with the hole and without, but not in the relaxation or the table of atoms. The start is the lowest state of this charge in an earlier search of many sites, shapes and spins, in r²SCAN and HSE06. Its relaxation is in the meta-GGA r²SCAN, as a closed shell. That state's bonds, charges and core levels are used to choose at most three atoms, within 5.5 Å of the defect. On that structure, r²SCAN, the screened hybrid HSE06 and the GGA PBEsol give each one's binding energy as the difference of two total energies (ΔSCF), without and with a whole core hole. Its electron leaves the cell, the valence electrons relax, and the atoms and the other core electrons are held. The hole has no spin, and there is no spin–orbit coupling. Such an energy holds a constant of the PAW file, so only its shift is given, from a reference in the same supercell. Our own code aligns each cell with the perfect one by its far atoms' core levels, and takes out the potential of a charged defect's images, as Kumagai and Oba's point charges (Phys. Rev. B 89, 195205) in the crystal's calculated static permittivity. Bader charges are from critic2, with the smooth valence density summed in the whole density's basins, so they can differ from all-electron ones. The warm-ups start from neutral atoms' density, which in a charged cell draws a harmless warning from VASP's mixer (BRMIX).", "definitions": "A positive shift is to a higher binding energy. It's that between two peaks of one sample, with one Fermi level, in the limit of few defects. A defect that moves the Fermi level also moves all the peaks together, which isn't counted. A charged defect's own potential is counted, with no screening by free carriers or by a nearby defect of the other sign. The initial-state part is from the Kohn–Sham core level in the ground state, and the screening part is the rest, which is negative where the electrons screen the hole better than at the reference. The final state is the one that an SCF with a closed shell reached, and there are no satellites, widths or intensities. Few atoms lie beside a dilute defect, so a shift doesn't show that its peak could be seen. A small v is a vacancy.", "lab_check": "This method missed its lab check, whose mark was a mean miss of 25%. On 36 shifts of a host's atom with one or two known bonds changed, r²SCAN's mean miss was 0.63 eV, or 56% of the measured shifts' mean size (59% in HSE06 and 52% in PBEsol). Of the 34 that were measured at 0.3 eV or more, it gave 33 the right sign and 1 almost no shift, but it gave the smaller shift of Si–H in silicon the wrong sign. All are lines of O, C, Si, Ge or As, so no metal's line was checked, and none was measured at a lone defect in a bulk crystal. They are of the same bond at a surface, at an interface or in a film, where its strain, screening and charge differ. Our shift was too large in 13 of the 14 where our defect was charged (mostly O–H), and too small in 15 of the 22 where it was neutral. On 6 shifts between two forms of a guest, mostly in heavily doped or implanted samples, r²SCAN's mean miss was 2.55 eV (89%), with every sign right. Most of that miss is from two shifts in SiO₂ between forms of opposite charge, which it made about 2.5 times too large.", "known_error": "In our tests in r²SCAN, a cell about twice as large moved 35 shifts at 16 charged defects by a mean 0.02 eV (1.5% of their mean size) and at most 0.08, and 12 shifts at 6 neutral ones by a mean 0.04 eV (6%) and at most 0.15, at a deep defect in silicon. A cutoff of 600 eV with harder PAW files for the light elements moved 20 shifts by a mean 0.01 eV (0.7%). Like atoms' core levels in the perfect cells differ by up to 0.04 eV, and mostly by under 0.01, so a shift of under 0.1 eV means little. Searching 61 defects again, with three times the random moves, found a lower state at 7 of their 183 stable charges (4%).", "notes": ["In the search for starts, the same atoms had a lower state as another defect, so this one is metastable.", "With one k-point, atoms that should be alike beside a deep defect in silicon can differ in their places and shifts, and the most shifted of them is the one given. This host's narrow gap probably gives it the same error."], "lines": [{"line": "C 1s", "atom": "C1", "which": "the defect's own C", "neighbours_in_r²SCAN": "4 Ge at 2.10 Å", "against": "the line of C_i(0) in the same crystal", "shift_eV": {"r²SCAN": 2.37, "HSE06": 2.48, "PBEsol": 2.22}, "agreement_between_methods": "The three methods agree on the sign. They span 0.26 eV, or 11% of their mean size.", "parts_in_r²SCAN_eV": {"initial_state": 2.64, "screening": -0.27}, "alignment_and_images_included_in_r²SCAN_eV": -0.05, "reference_sites_in_r²SCAN": [{"neighbours": "2 Si at 1.79 Å and 1 Ge at 1.85 Å"}]}, {"line": "Ge 2p", "atom": "Ge2", "which": "the Ge whose bonds the defect changes most, or one of several such, which is on or near a site of its own, 2.1 Å from the nearest part of the defect", "neighbours_in_r²SCAN": "1 C at 2.10 Å and 3 Si at 2.44 to 2.45 Å", "against": "the line of Ge in the perfect crystal", "shift_eV": {"r²SCAN": 0.34, "HSE06": 0.37, "PBEsol": 0.31}, "agreement_between_methods": "The three methods agree on the sign. They span 0.06 eV, or 18% of their mean size.", "parts_in_r²SCAN_eV": {"initial_state": 0.27, "screening": 0.07}, "alignment_and_images_included_in_r²SCAN_eV": -0.03, "reference_sites_in_r²SCAN": [{"neighbours": "4 Si at 2.40 Å", "Bader_charge_e": -0.35}]}], "structure_in_r²SCAN": {"shape": "One C lies on a 4-fold site of Si, with 4 Ge at 2.10 Å.", "largest_force_eV_per_Å": 0.02, "triplet_above_the_closed_shell_at_this_structure_and_k_point_eV": 1.09, "references": {"C_i(0)": "One C lies between the sites, with 2 Si at 1.79 Å and 1 Ge at 1.85 Å."}, "primitive_cell_Å": ["2.7734 -2.7734 0.0000", "-2.7734 0.0000 -2.7734", "2.7734 2.7734 0.0000"], "supercell_matrix": [[3, 6, 3], [3, 0, 3], [3, 0, -3]], "nearest_image_Å": 16.6}, "run_times": ["r²SCAN relaxation in VASP, with core levels and a triplet's single point, 2 runs (216 to 217 atoms): 1,728 to 1,995 s each on 16 vCPUs (AMD EPYC).", "r²SCAN relaxation of the perfect cell in VASP, with core levels (216 atoms): 697 s on 16 vCPUs (AMD EPYC).", "r²SCAN single point in VASP, and its Bader charges in critic2, 3 runs (216 to 217 atoms): 859 to 1,109 s each on 16 vCPUs (AMD EPYC).", "r²SCAN single points without a core hole and with each, in VASP, from a semilocal warm-up, 4 runs (216 to 217 atoms): 925 to 1,700 s each on 16 vCPUs (AMD EPYC, Intel Xeon).", "HSE06 single point without a core hole, in VASP, from a semilocal warm-up, 5 runs (216 to 217 atoms): 1,631 to 2,590 s each on 16 vCPUs (AMD EPYC, Intel Xeon).", "HSE06 single point with a core hole, in VASP, from a semilocal warm-up, 4 runs (216 to 217 atoms): 1,538 to 2,574 s each on 16 vCPUs (AMD EPYC, Intel Xeon).", "PBEsol single points without a core hole and with each, in VASP, from a semilocal warm-up, 4 runs (216 to 217 atoms): 280 to 1,199 s each on 16 vCPUs (AMD EPYC, Intel Xeon).", "PBEsol single point without a core hole, in VASP, from a semilocal warm-up (216 atoms): 227 s on 16 vCPUs (Intel Xeon)."]}